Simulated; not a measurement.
{"formula": "CdCr2Se4", "space_group": "Fd-3m", "property": "the elastic constants, and the bulk, shear and Young's moduli", "method": {"name": "small strains, starting from the crystal as relaxed in vdW-DF2", "program": "VASP 6.6.1", "run_in": "vdW-DF2", "as_run": ["VASP strained the relaxed crystal, in vdW-DF2."], "in_general": "The cell is strained slightly along each independent direction, its atoms are relaxed, and the elastic constants are read from the stresses, in the ground state's own method and magnetic order. The moduli are Hill's means for a dense polycrystal at 0 K. They say how a perfect crystal gives at first, and nothing of when it yields or breaks. Our DFT code, VASP or ABINIT gives the forces and stresses, and our own scripts fit the constants to them. Outside our DFT code they also relax the atoms, and they correct VASP's stress for its cutoff."}, "notes": ["VASP strained the relaxed crystal, in vdW-DF2."], "values": {"bulk_modulus_in_GPa": 56, "shear_modulus_in_GPa": 23, "Young's_modulus_in_GPa": 61}, "structure": {"origin_choice": 2, "cell": {"a": 11.169}, "sites": [["Cd", "8a", 0.125, 0.125, 0.125], ["Cr", "16d", 0.5, 0.5, 0.5], ["Se", "32e", 0.2651, 0.2651, 0.2651]], "relaxed_in": "vdW-DF2", "starting_structure": "a measured one from the Crystallography Open Database"}, "notes_on_the_results": {"notes": ["Elastic constants in GPa (atoms relaxed under strains of about 1%): C₁₁ = 76.4, C₁₂ = 46.0, C₄₄ = 30.9.", "A polycrystal, by Hill's mean: bulk modulus 56.2 GPa, shear modulus 23.2 GPa, Young's modulus 61.2 GPa, Poisson's ratio 0.32."]}, "run_times": {"this_calculation": ["The learned potential PET-OMat, finite-difference Hessian to precondition DFT's relaxation, 3 runs (14 atoms): 8 to 10 s each on 4 vCPUs (AMD EPYC), summing to 28 s.", "VASP, vdW-DF2 relaxation in a fixed cell for the elastic constants, 3 runs (14 atoms, 8×8×8 k-mesh, spin-polarised, 3 steps): 9.2 to 43 min each on 16 vCPUs (AMD EPYC), summing to 93 min.", "Together these used 25 vCPU-hours."]}}